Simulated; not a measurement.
{"formula": "BPO4", "space_group": "P3_121", "property": "vacancy", "of": {"defect": "B vacancy", "charge": 0}, "method": {"name": "r²SCAN supercell, relaxed in a fixed cell", "program": "dft", "known_error": "In 25 pure metals the vacancy's energy was 0.3 eV from the measured one on average and up to 1.1 eV off, and five vacancies other than O's in compounds with a gap were 0.2 to 1.1 eV too low; no alloy or metallic compound was checked, and of magnetic compounds only two oxides, whose O vacancies were 0.3 and 0.9 eV too high."}, "notes": ["It is in a supercell of 126 atoms that repeats every 10.9 Å.", "In the compound the chemical potential of B is at most its element's, and wherever it is lower, the vacancy costs less by as much.", "Only the neutral defect was calculated, though in a crystal with a gap a charged one may cost less.", "The remaining notes are on the crystal's structure and ground state.", "A real form can lie above another if it is made at high pressure or temperature. DFT can also misrank two forms, as r²SCAN puts rutile above anatase, and hcp Co above bcc.", "The gap in r²SCAN is typically 20 to 30% too narrow, by our tests."], "caution": "Some of these results are doubtful; see the notes after them.", "structure": {"cell": {"a": 4.477, "c": 9.943}, "sites": [["B", "3a", 0.4661, 0, "1/3"], ["P", "3b", 0.4654, 0, "5/6"], ["O", "6c", 0.1232, 0.7183, 0.7764], ["O", "6c", 0.1358, 0.7293, 0.2812]], "relaxed_in": "r²SCAN", "starting_structure": "a measured one from the Crystallography Open Database"}, "values": {"formation_energy_with_its_atom_put_in_its_element_eV": 12.19, "the_same_with_no_atom_moved_eV": 12.58, "element_as": "α-rhombohedral B (space group R-3m)", "change_of_net_moment_muB": 3.0}, "ground_state": {"method": "r²SCAN", "program": "dft", "energy_above_hull_meV_per_atom": 27, "magnetic_order": "none"}, "notes_on_the_results": {"notes": ["Relaxing moves the nearest atoms: 4 O by 0.11 Å outwards on average.", "The crystal's gap in r²SCAN is 8.07 eV, and the vacancy leaves 2.0 electrons in it, about 0.4 eV above the valence band, and 3.0 empty states in it, about 1.3 eV above the valence band. Further filled levels lie up to about 0.1 eV above the valence band.", "Many real oxides, nitrides and halides trap a hole on one or two anions beside a cation's vacancy, and a functional without exact exchange tends to spread it. So such a vacancy's empty levels may lie much deeper in the gap, and nothing here shows that it is a shallow acceptor.", "A learned potential (PET-OMat) gave DFT its first guess, and found no other low minimum by pushing the atoms around this vacancy. Six further starting structures for DFT had a new bond between two of the vacancy's anions, or one anion moved into the empty site. Those gave no clearly lower form. Also relaxed: the same site from a starting structure with bonded anions, 0.04 eV higher (its largest move is O's 1.25 Å, its shortest new contact is O–O at 1.47 Å and its highest filled level lies about 0.7 eV above the valence band); the same site from a starting structure with bonded anions, 0.20 eV higher (its largest move is O's 0.69 Å, its shortest new contact is O–O at 1.48 Å and its highest filled level lies about 0.7 eV above the valence band); the same site from a starting structure with bonded anions, 0.69 eV higher (its largest move is O's 0.63 Å, its shortest new contact is O–O at 1.51 Å and its highest filled level lies about 0.8 eV above the valence band); the same site from a starting structure with bonded anions, 1.29 eV higher.", "The remaining notes are on the crystal's structure and ground state.", "The crystal lies 27 meV per atom above another structure of this formula, a measured one (COD 1010299) in space group I-4."]}, "run_times": {"this_property": ["The learned potential PET-OMat, relaxations of a supercell with a vacancy (125 atoms, 1 defect position): 2.1 min on 16 vCPUs (AMD EPYC).", "r²SCAN relaxation in a fixed cell, 15 runs (8 k-points): from 73 s (126 atoms, 6 steps) to 4.0 min (125 atoms, spin-polarised, 8 steps) on 16 vCPUs (Intel Xeon), summing to 38 min.", "r²SCAN single point, 20 runs: from 12 s (18 atoms, 126 k-points) to 3.0 min (125 atoms, 18 k-points, spin-polarised) on 16 vCPUs (Intel Xeon), summing to 34 min.", "r²SCAN single point (18 atoms, 56 k-points): 18 s on 4 vCPUs (Intel Xeon).", "Together these used 20 vCPU-hours.", "Its runs, timed or not, include those on the perfect crystal, but not any shared ones behind its element's energy."]}}